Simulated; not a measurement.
{"formula": "CaAu2O4", "space_group": "I4_1/a", "property": "electronic permittivity and Born charges", "method": {"name": "HSE06 perturbation theory, with the ions held, on the structure from r²SCAN", "program": "dft", "known_error": "In our tests of HSE06 on 19 crystals without moments, the electronic permittivity was typically 2% from the measured one, and at worst 35% too low."}, "notes": ["The indices and the reflectance, at normal incidence, hold well below the gap and above the vibrations, and the polarisability is by Clausius and Mossotti's relation. A single permittivity is a mean over directions, and the single index and the reflectance follow from the mean electronic permittivity. The principal indices are listed lowest first, and the birefringence is their spread.", "Tensors have x along a and y in the plane of a and b, and a Born tensor is that of the atom at its site's listed position, with a row for each direction of the field.", "The structure's stability wasn't tested in HSE06.", "The values leave out spin–orbit coupling.", "The remaining notes are on the crystal's structure and ground state.", "The measured crystal that matches it was made under high pressure, and may be only metastable at normal pressure.", "In our tests on compounds of Rh, Ir, Pd, Pt or Au with oxygen or a halogen, the gap in r²SCAN was typically 30 to 50% narrower than HSE06's, which may itself be too wide.", "With spin–orbit coupling a gap in r²SCAN is usually too narrow, so it needn't be nearer the real one than the gap without."], "values": {"electronic_permittivity": 5.58, "refractive_index": 2.36, "principal_refractive_indices": [2.259, 2.259, 2.557], "birefringence": 0.298, "reflectance_below_the_gap": 0.164, "electronic_polarisability_Å3_per_formula_unit": 13.1, "electronic_permittivity_tensor": [[5.1, 0, 0], [0, 5.1, 0], [0, 0, 6.54]], "born_charges_e": [{"site": "Ca", "mean": 2.62, "tensor": [[2.74, -0.07, 0], [0.07, 2.74, 0], [0, 0, 2.38]]}, {"site": "Au", "mean": 2.16, "tensor": [[2.93, 0.76, -0.32], [0.77, 0.69, 0.7], [0.5, 0.11, 2.87]]}, {"site": "O", "mean": -1.74, "tensor": [[-1.39, 0.27, 0.7], [0.23, -1.79, -0.59], [0.61, -0.59, -2.03]]}]}, "structure": {"origin_choice": 2, "cell": {"a": 6.012, "c": 10.069}, "sites": [["Ca", "4a", 0, 0.25, 0.125], ["Au", "8d", 0, 0, 0.5], ["O", "16f", 0.1564, 0.0445, 0.3256]], "relaxed_in": "r²SCAN", "starting_structure": "a measured one from the Crystallography Open Database"}, "ground_state": {"method": "r²SCAN", "program": "dft", "energy_above_hull_meV_per_atom": 0, "magnetic_order": "none"}, "run_times": {"this_property": ["HSE06 single point (14 atoms, 3×3×3 k-mesh): 22 s on 16 vCPUs (AMD EPYC).", "HSE06 DFPT permittivity and Born charges with their ground state (14 atoms, 3×3×3 k-mesh, 6×6×6 k-mesh for the field's response in a reduced basis, 2×2×2 k-mesh for the exact exchange in that response): 13 min on 16 vCPUs (AMD EPYC).", "Together these used 3.5 vCPU-hours."]}}